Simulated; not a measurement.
{"formula": "Pt3CuB", "space_group": "R-3m", "property": "relaxed structure and formation energy", "method": {"name": "r²SCAN", "program": "our DFT code", "known_error": "On alloys and other crystals with few anions or none in our tests, it missed measured formation enthalpies by 0.05 eV per atom and volumes by 1.5% on average. Its competing phases and elements may have used any of our builds. Put on one zero, their energies agreed within 0.13 meV per atom in nine of ten, but about one magnetic run in fifty ended in another state."}, "notes": ["A learned potential took the relaxation's first steps, and DFT finished it. No distortion of lower symmetry was looked for, except any that an order of spins or orbitals brings, so the crystal may be unstable against one.", "The values with spin–orbit coupling rest on a further run, with no atom moved. All the others leave it out. In our tests on six compounds, our DFT code and VASP differed by 0.01 eV per atom on average in the coupling's effect on the formation energy.", "The hull is built from a list of measured and predicted phases of these elements, in the same method. Most of those were relaxed by a learned potential and then loosely by DFT, which in a few left the potential's cell as it was.", "In our tests the cohesive energies of 22 transition metals missed by 0.4 eV per atom on average, and a compound carries its elements' errors in proportion.", "The states at the Fermi level are averaged over about 0.1 eV.", "The formation energy is relative to fcc Pt, fcc Cu and α-rhombohedral B."], "structure": {"cell": {"a": 5.51, "c": 15.778}, "sites": [["Pt", "18h", 0.1664, 0.8336, 0.4242], ["Cu", "6c", 0, 0, 0.0991], ["B", "6c", 0, 0, 0.3331]], "relaxed_in": "r²SCAN", "before_relaxation": {"source": "a calculated one from the Alexandria database", "space_group": "R-3m", "cell": {"a": 5.563, "c": 15.862}, "sites": [["Pt", "18h", 0.1663, 0.8337, 0.4242], ["Cu", "6c", 0, 0, 0.0975], ["B", "6c", 0, 0, 0.3331]]}}, "values": {"formation_energy_eV_per_atom": -0.23, "energy_above_hull_meV_per_atom": 14, "cohesive_energy_eV_per_atom": 5.66, "band_gap_eV": 0.0, "states_at_fermi_level_per_eV_per_atom": 0.48, "unenhanced_sommerfeld_coefficient_mJ_per_K2_per_mol_of_atoms": 1.13, "density_g_per_cm3": 15.84, "volume_Å3_per_atom": 13.83, "magnetic_order": "none", "formation_energy_with_spin_orbit_eV_per_atom": -0.207, "band_gap_with_spin_orbit_eV": 0.0, "states_at_fermi_level_with_spin_orbit_per_eV_per_atom": 0.46, "dimensions_of_bonding": 3, "is_polar": false, "nearest_neighbours_Å": {"Pt–B": 2.14, "Pt–Cu": 2.76}, "neighbours": {"Pt": "2 B at 2.14 Å (96° apart), 7 Pt (2 at 2.75, 2 at 2.76 and 3 at 2.87 Å) and 3 Cu (2 at 2.76 and 1 at 2.77 Å)", "Cu": "9 Pt (6 at 2.76 and 3 at 2.77 Å) and 1 Cu at 3.13 Å", "B": "6 Pt at 2.14 Å [BPt₆ trigonal prism]"}, "lowest_mixture_of_other_formulas": [{"formula": "Pt2B", "space_group": "Pnnm", "share_of_atoms": 0.6, "formation_energy_eV_per_atom": -0.285, "structure_is_by_analogy": true}, {"formula": "PtCu", "space_group": "R-3m", "share_of_atoms": 0.4, "formation_energy_eV_per_atom": -0.184, "structure_is_from": "the Materials Project"}], "energy_above_that_mixture_meV_per_atom": 14}, "notes_on_the_results": {"notes": ["Another structure of this formula, one from OQMD in space group C2/m, lies 12 meV per atom below the crystal. That structure has a formation energy of −0.243 eV per atom and 13.8 Å³ per atom, and is listed with 10 atoms in its primitive cell. On its own mesh of k-points, that structure's gap is zero in r²SCAN.", "No lower state came from starting with parallel spins."]}, "run_times": {"relaxation_and_ground_state": ["The learned potential PET-MAD, first guess at the structure, which DFT may not use (10 atoms): 12 s on 4 vCPUs (Intel Xeon).", "Our DFT code, r²SCAN single point, 5 runs (10 atoms): from 9 s (245 k-points, light settings) to 19 s (9×9×9 k-mesh) on 4 vCPUs (AMD EPYC), summing to 71 s.", "Our DFT code, r²SCAN relaxation (10 atoms, 320 k-points, 6 steps): 6 s on 16 vCPUs (Intel Xeon).", "Our DFT code, r²SCAN single point with band energies (10 atoms, 7×7×7 k-mesh, bands at 189 k-points): 9 s on 16 vCPUs (AMD EPYC).", "Our DFT code, r²SCAN single point with density of states (10 atoms, 196 k-points, 1,568-point k-mesh for the density of states): 8 s on 16 vCPUs (AMD EPYC).", "Our DFT code, r²SCAN+SOC single point with density of states (10 atoms, 196 k-points, 1,568-point k-mesh for the density of states): 25 s on 16 vCPUs (AMD EPYC).", "Together these used 18 vCPU-minutes."]}}